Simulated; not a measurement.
{"series": "Competing phases: rutile TiO₂ with 2 Sc for Ti in 16 formula units, made neutral, in the lowest arrangement found, stress-free", "what_changes": "what makes it neutral", "about": "These values are gathered from the members' own records, and the series may have further members that aren't given here. A pair of members is compared in the methods that have both. The methods disagree on it if two put it in opposite orders, each by more than any stated margin, and it's otherwise too close to tell if one is within that margin. Signs are counted likewise. A percentage is null where the mean size is within the margin. Agreement between methods doesn't show that they're right.", "quantities": [{"quantity": "the anatase phase's energy over the rutile one's, in meV per formula unit", "methods_and_checks": ["DFT in VASP at 0 K, in small ordered cells, from structures that the learned potential PET-MAD proposed. Each functional has its own relaxations, but for HSE06, which is on the r²SCAN+rVV10 structures. Of the checks against measurements that bear on such cells, r²SCAN+rVV10 passed none and missed 1, as the members' records say. A doped cell is one arrangement in one shape of cell, either of which can decide the sign of a change. Every method here puts undoped anatase, brookite and α-PbO₂-type TiO₂ below rutile, though all three are measured to lie above it."], "members": [{"member": "1 Mo for Ti", "r²SCAN+rVV10": 4.4, "PBEsol": -53.0, "LDA": -24.3, "HSE06": -86.5}, {"member": "1 O vacancy", "note": "As the cell repeats, its added Sc atoms form endless rows of sites under 4.7 Å apart. ", "r²SCAN+rVV10": 10.5, "PBEsol": -44.7, "LDA": -18.2, "HSE06": -72.7}, {"member": "1 W for Ti", "r²SCAN+rVV10": 7.4, "PBEsol": -51.0, "LDA": -22.6, "HSE06": -83.0}], "agreement": {"margin": 1.5, "all methods": {"on_each_member's_sign": {"agree": 0, "disagree": 3}, "on_each_pair's_order": {"agree": 3, "disagree": 0}}, "PBEsol against r²SCAN+rVV10": {"on_each_member's_sign": {"agree": 0, "disagree": 3}, "on_each_pair's_order": {"agree": 3, "disagree": 0}, "mean_difference": -57.0, "mean_absolute_difference_as_percent_of_the_mean_size": 766.8, "mean_absolute_difference_in_changes_between_members_as_percent_of_their_mean_size": 52.5}, "LDA against r²SCAN+rVV10": {"on_each_member's_sign": {"agree": 0, "disagree": 3}, "on_each_pair's_order": {"agree": 3, "disagree": 0}, "mean_difference": -29.1, "mean_absolute_difference_as_percent_of_the_mean_size": 391.9, "mean_absolute_difference_in_changes_between_members_as_percent_of_their_mean_size": 21.3}, "HSE06 against r²SCAN+rVV10": {"on_each_member's_sign": {"agree": 0, "disagree": 3}, "on_each_pair's_order": {"agree": 3, "disagree": 0}, "mean_difference": -88.2, "mean_absolute_difference_as_percent_of_the_mean_size": 1186.1, "mean_absolute_difference_in_changes_between_members_as_percent_of_their_mean_size": 126.2}}}, {"quantity": "the α-PbO₂-type phase's energy over the rutile one's, in meV per formula unit", "methods_and_checks": ["DFT in VASP at 0 K, in small ordered cells, from structures that the learned potential PET-MAD proposed. Each functional has its own relaxations, but for HSE06, which is on the r²SCAN+rVV10 structures. Of the checks against measurements that bear on such cells, r²SCAN+rVV10 passed none and missed 1, as the members' records say. A doped cell is one arrangement in one shape of cell, either of which can decide the sign of a change. Every method here puts undoped anatase, brookite and α-PbO₂-type TiO₂ below rutile, though all three are measured to lie above it."], "members": [{"member": "1 Mo for Ti", "r²SCAN+rVV10": -39.8, "PBEsol": -31.6, "LDA": -36.1, "HSE06": -25.2}, {"member": "1 O vacancy", "note": "As the cell repeats, its added Sc atoms form endless rows of sites under 4.7 Å apart. ", "r²SCAN+rVV10": 4.4, "PBEsol": 8.7, "LDA": 0.7, "HSE06": 23.6}, {"member": "1 W for Ti", "r²SCAN+rVV10": -34.8, "PBEsol": -27.5, "LDA": -33.5, "HSE06": -19.5}], "agreement": {"margin": 1.5, "all methods": {"on_each_member's_sign": {"agree": 2, "disagree": 0, "too_close_to_tell": 1}, "on_each_pair's_order": {"agree": 3, "disagree": 0}}, "PBEsol against r²SCAN+rVV10": {"on_each_member's_sign": {"agree": 3, "disagree": 0}, "on_each_pair's_order": {"agree": 3, "disagree": 0}, "mean_difference": 6.6, "mean_absolute_difference_as_percent_of_the_mean_size": 25.1, "mean_absolute_difference_in_changes_between_members_as_percent_of_their_mean_size": 8.8}, "LDA against r²SCAN+rVV10": {"on_each_member's_sign": {"agree": 2, "disagree": 0, "too_close_to_tell": 1}, "on_each_pair's_order": {"agree": 3, "disagree": 0}, "mean_difference": 0.433, "mean_absolute_difference_as_percent_of_the_mean_size": 11.0, "mean_absolute_difference_in_changes_between_members_as_percent_of_their_mean_size": 16.7}, "HSE06 against r²SCAN+rVV10": {"on_each_member's_sign": {"agree": 3, "disagree": 0}, "on_each_pair's_order": {"agree": 3, "disagree": 0}, "mean_difference": 16.4, "mean_absolute_difference_as_percent_of_the_mean_size": 62.2, "mean_absolute_difference_in_changes_between_members_as_percent_of_their_mean_size": 10.4}}}]}